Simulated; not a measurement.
{"formula": "Nb2InC", "space_group": "R3m", "property": "Bader charges", "method": {"name": "r²SCAN, with Bader's analysis of the density", "program": "our DFT code", "known_error": "In our tests on over 100 crystals, our DFT code's and VASP's mean charges of an element differed by 0.01 e in the median, and by about 0.3 e at most, in perchlorates, where our DFT code's match a calculation with all the electrons."}, "notes": ["A Bader charge is not an oxidation state: in a salt it's usually smaller, and in an alloy it also counts how the atoms share the space.", "Our own script averages the atoms' charges, and gives any maximum of the density on a bond between two like atoms of a non-metal or metalloid to those atoms.", "Electrons between the atoms, as in an electride, count as an atom's unless the density has a maximum there."], "values": {"mean_charges_e": {"Nb": 1.18, "In": -0.49, "C": -1.86}, "mean_basin_volumes_Å3": {"Nb": 14.6, "In": 22.7, "C": 11.2}}, "structure": {"cell": {"a": 3.162, "c": 21.845}, "sites": [["Nb", "3a", 0, 0, 0], ["Nb", "3a", 0, 0, 0.2225], ["In", "3a", 0, 0, 0.4441], ["C", "3a", 0, 0, 0.6113]], "relaxed_in": "r²SCAN", "starting_structure": "a calculated one from the Alexandria database"}, "ground_state": {"method": "r²SCAN", "program": "our DFT code", "energy_above_hull_meV_per_atom": 0, "magnetic_order": "none"}, "run_times": {"this_property": ["Our DFT code, r²SCAN single point with Bader charges (4 atoms, 3,888 k-points): 20 s on 4 vCPUs (AMD EPYC)."]}}